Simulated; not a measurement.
{"formula": "ZrCuSi2", "space_group": "P4/nmm", "property": "vacancy", "of": {"defect": "Cu vacancy", "charge": 0}, "method": {"name": "r²SCAN supercell, relaxed in a fixed cell", "program": "dft", "known_error": "In 25 pure metals the vacancy's energy was 0.3 eV from the measured one on average and up to 1.1 eV off; no alloy or metallic compound was checked, and of magnetic compounds only two oxides, whose O vacancies were 0.3 and 0.9 eV too high."}, "notes": ["It is in a supercell of 64 atoms that repeats every 10.4 Å.", "In the compound the chemical potential of Cu is at most its element's, and wherever it is lower, the vacancy costs less by as much."], "structure": {"origin_choice": 2, "cell": {"a": 3.686, "c": 9.111}, "sites": [["Zr", "2c", 0.25, 0.25, 0.2652], ["Cu", "2a", 0.75, 0.25, 0], ["Si", "2b", 0.75, 0.25, 0.5], ["Si", "2c", 0.25, 0.25, 0.8342]], "relaxed_in": "r²SCAN", "starting_structure": "a calculated one from the Materials Project"}, "values": {"formation_energy_with_its_atom_put_in_its_element_eV": 1.45, "the_same_with_no_atom_moved_eV": 1.64, "element_as": "fcc Cu (space group Fm-3m)", "change_of_net_moment_muB": 0.0}, "ground_state": {"method": "r²SCAN", "program": "dft", "energy_above_hull_meV_per_atom": 23, "magnetic_order": "none"}, "notes_on_the_results": {"notes": ["Relaxing moves the nearest atoms: 4 Si by 0.17 Å inwards; 4 Cu by 0.04 Å outwards.", "A learned potential (PET-OMat) gave DFT its first guess, and found no other low minimum by pushing the atoms around this vacancy."]}, "run_times": {"this_property": ["The learned potential PET-OMat, relaxations of a supercell with a vacancy (63 atoms, 1 defect position): 30 s on 16 vCPUs (AMD EPYC).", "r²SCAN relaxation in a fixed cell, 2 runs (16 k-points, 4 steps): 21 s (64 atoms) and 25 s (63 atoms) on 16 vCPUs (AMD EPYC).", "r²SCAN single point, 4 runs (63 atoms): from 16 s (16 k-points) to 74 s (144 k-points) on 16 vCPUs (AMD EPYC), summing to 2.5 min.", "r²SCAN single point, 2 runs (8 atoms): 7 s (128 k-points) and 14 s (1,152 k-points) on 4 vCPUs (AMD EPYC).", "Together these used 62 vCPU-minutes.", "Its runs, timed or not, include those on the perfect crystal, but not any shared ones behind its element's energy."]}}